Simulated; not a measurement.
{"material": "amorphous SiO₂/largely crystalline HfO₂ with an oxide layer of 50% Ho and 50% Lu", "family": "dipole layers between amorphous silica and largely crystalline hafnia", "design": {"dopant": "Lu", "codopant": "Ho", "share": 50}, "added_cations_1e14_per_cm2": {"Ho": 3.63, "Lu": 3.63}, "method": "Learned potentials made this structure. NEP89 quenched the two films, and PET-MAD relaxed them, and then, with every mass set to 25 u, melted the middle of the stack at 5000 K, held it at 3200 K for 4.5 ps, cooled it to 1400 K in 9 ps and then to 100 K, and relaxed it. r²SCAN in our DFT code at 500 eV (PAW, Γ point, dipole correction) then relaxed it for up to 12 steps, towards 0.12 eV/Å. Atoms tagged 0 stayed where the potentials put them, and those tagged 2 moved as one body. The undoped stacks' and crystalline oxides' values were calculated beforehand in our DFT code, with the same PAW files. A threshold shift is the vacuum step of a blank, which is the same stack with a layer of HfO₂, less this stack's. The learned potential is poor for open 4f shells, so it melted Y in place of Ho, and only the DFT relaxation tells the two apart. There Ho is trivalent, with its 4f electrons held in the core, so their levels are left out of the gap.", "check_against_measurements": "This method missed its check: for six elements, differences between mean shifts were 0.32 V off, where 0.25 was allowed and predicting no change gives 0.44. That supports a large change's direction, and not its size. The other quantities are unchecked. No measured shift was compared for Ho. No measured shift was compared for Lu.", "limits": "There is no silicon channel, gate metal or fixed charge, and the layer was put at the interface by hand. The potentials have no explicit long-range electrostatics. PET-MAD's energies favour large dipoles more than r²SCAN's do, so it probably exaggerates differences between layers. The slab's free faces can set its gap. The melt's height is fixed by an assumed volume for each oxide, which the added thickness mostly repeats.", "note": "This is one small glass. Its step scatters from glass to glass by 0.6 to 1.2 V, depending on the layer, so only the mean of many is a prediction. A state's shares are as our DFT code divides it among the atoms, and another division would give other shares.", "caution": "Some of these results are doubtful; see the notes after them.", "zero_of_the_shifts": "The blank only adds HfO₂ to HfO₂, which should shift nothing, yet its vacuum step lies 0.26 ± 0.05 V from that of the stack with no layer, for an unknown cause. So the zero of these shifts is unsure by about that much, and those from the blank were mostly more negative than the measured ones. This layer's mean shift is negative from the blank and positive from the stack with no layer, so the calculation doesn't show which way it moves a threshold.", "threshold_shift_of_all_cells_V": {"mean": -0.219, "standard_error": 0.072, "cells": 128, "mean_from_the_stack_with_no_layer": 0.046}, "r2SCAN": {"vacuum_step_hafnia_less_silica_eV": -1.853, "slab_gap_eV": 3.69, "highest_filled_state_shares": {"Si": 0.03, "O": 0.93, "Hf": 0.0, "Ho": 0.0, "Lu": 0.04}, "lowest_empty_state_shares": {"Si": 0.0, "O": 0.41, "Hf": 0.57, "Ho": 0.01, "Lu": 0.01}, "threshold_shift_V": 0.252, "largest_force_left_eV_per_angstrom": 0.081, "dopants": {"Ho": {"effective_coordination_number": 5.26, "oxygen_bond_angstrom": 2.246, "share_of_its_oxygens_on_Si": 0.5, "share_of_its_oxygens_on_Hf": 0.44}, "Lu": {"effective_coordination_number": 5.62, "oxygen_bond_angstrom": 2.242, "share_of_its_oxygens_on_Si": 0.57, "share_of_its_oxygens_on_Hf": 0.43}}, "Si_O_Si_bridges": 40, "oxygens_on_one_Si": 16, "O_O_bonds": 0}, "structure_from_the_learned_potentials": {"cell_angstrom": [10.5, 10.5, 29.0], "elements": "Si Si Si Si O Si O O O O O O O O Si O Si O O O O Si Si O Si O Si Si O Si O Si O O Si O O Si Si O Si O O O Si O Si O O O O O O O O Si O O O Si O O O O O O Si O O O Si O O O O Hf Hf Hf O O Hf O Hf O Hf O O Hf O O Hf Hf O O Hf Hf O O Hf Hf O O O O Hf O O Hf O Hf O O Hf O O O O O O O Hf O O O O Hf Hf O O O O O Hf Hf O O O O O O O O Hf Hf O O Ho Lu Ho O O O Ho O O O O O Lu Ho O Lu O Lu", "tags": "10110101010010101001100110010000001010010001110011011111001011010101111012222222211112211112212111111122111221212121221211121121221112221212222211111111111111111111", "positions_angstrom": [[5.422, 1.262, 10.801], [0.029, 0.477, 6.246], [3.121, 0.731, 12.598], [1.373, 1.133, 9.902], [0.359, 4.674, 5.607], [9.515, 2.643, 11.016], [9.82, 3.483, 7.629], [7.786, 9.602, 12.414], [0.684, 6.24, 7.817], [4.734, 0.858, 12.26], [0.181, 1.954, 5.595], [3.672, 9.9, 7.898], [3.02, 4.402, 10.123], [10.15, 7.222, 5.618], [4.439, 3.978, 9.516], [7.643, 7.976, 5.696], [10.337, 6.187, 9.229], [6.54, 6.491, 7.494], [8.519, 3.264, 5.326], [5.158, 0.052, 9.801], [5.751, 7.348, 13.898], [5.299, 6.483, 8.506], [2.772, 0.63, 7.297], [2.707, 1.881, 13.691], [8.117, 0.131, 11.25], [7.267, 3.893, 7.548], [9.726, 9.904, 8.767], [0.342, 8.021, 14.667], [4.418, 3.445, 7.997], [9.18, 8.419, 6.122], [9.658, 9.838, 5.447], [4.358, 3.107, 6.427], [4.987, 6.878, 5.415], [2.139, 1.494, 8.525], [2.302, 3.444, 13.901], [1.559, 10.446, 6.455], [10.411, 7.585, 10.015], [0.732, 6.16, 6.187], [6.57, 6.749, 5.906], [5.185, 7.984, 9.126], [3.713, 6.039, 6.078], [9.44, 8.628, 7.742], [3.912, 6.239, 7.682], [6.974, 1.263, 11.116], [4.225, 9.29, 9.311], [3.089, 8.997, 10.367], [8.556, 4.02, 8.503], [9.779, 0.637, 7.691], [3.01, 9.855, 13.391], [9.443, 3.676, 12.193], [2.232, 6.563, 5.685], [0.412, 2.357, 10.242], [5.422, 5.281, 9.589], [6.335, 7.17, 16.442], [8.475, 3.084, 9.831], [6.378, 6.344, 14.957], [7.074, 5.351, 5.255], [8.817, 5.601, 8.826], [1.052, 3.748, 14.902], [9.993, 3.36, 6.018], [0.543, 5.083, 10.244], [4.963, 2.738, 10.416], [3.708, 4.437, 5.73], [0.582, 10.18, 9.703], [3.584, 1.677, 6.338], [2.195, 6.524, 11.701], [7.146, 3.866, 5.924], [9.334, 1.121, 11.798], [2.297, 0.943, 11.23], [8.492, 10.033, 9.798], [1.926, 5.068, 11.125], [5.812, 2.971, 5.693], [9.405, 4.071, 18.181], [0.638, 6.709, 23.692], [7.641, 6.708, 23.685], [4.14, 0.09, 22.214], [5.89, 2.754, 23.315], [7.64, 0.092, 22.216], [5.89, 4.225, 21.922], [9.392, 6.753, 21.729], [9.389, 2.754, 23.321], [1.926, 2.755, 18.686], [8.172, 8.078, 17.025], [8.973, 6.254, 17.104], [5.235, 6.538, 18.377], [5.891, 6.752, 21.729], [9.391, 4.225, 21.931], [4.616, 3.626, 16.534], [3.696, 5.439, 17.37], [1.529, 7.196, 18.986], [6.405, 0.579, 16.434], [7.641, 5.34, 22.212], [7.636, 3.902, 23.742], [2.425, 10.069, 17.91], [0.64, 5.342, 22.217], [10.282, 6.185, 18.639], [0.366, 6.417, 14.436], [7.738, 4.81, 20.194], [2.3, 8.902, 19.585], [2.431, 4.626, 19.075], [3.928, 10.448, 20.139], [8.001, 10.102, 17.465], [2.387, 1.505, 21.732], [2.389, 9.478, 21.931], [9.148, 3.144, 19.87], [0.667, 10.027, 20.099], [9.54, 8.225, 18.567], [0.638, 0.092, 22.218], [5.892, 1.502, 21.732], [5.774, 9.479, 19.594], [2.386, 6.756, 21.734], [5.35, 0.274, 18.167], [4.14, 5.34, 22.213], [0.498, 0.71, 15.469], [4.142, 6.707, 23.687], [5.744, 4.929, 15.44], [9.389, 9.476, 21.926], [4.141, 3.9, 23.74], [6.2, 4.771, 18.092], [5.891, 9.474, 21.925], [6.044, 3.697, 19.819], [7.597, 10.227, 20.162], [4.281, 5.285, 19.977], [0.639, 1.459, 23.692], [0.606, 4.903, 20.072], [9.321, 10.179, 19.183], [2.39, 2.754, 23.318], [4.22, 8.056, 19.249], [7.638, 9.15, 23.742], [0.637, 9.152, 23.743], [1.913, 4.076, 12.464], [9.482, 8.565, 15.448], [3.386, 1.283, 18.52], [2.389, 8.004, 23.319], [4.141, 9.149, 23.741], [0.64, 3.902, 23.745], [6.307, 2.551, 16.418], [7.64, 1.459, 23.691], [4.472, 3.019, 18.667], [4.139, 1.458, 23.686], [2.39, 4.226, 21.928], [9.389, 1.505, 21.735], [5.89, 8.002, 23.315], [9.389, 8.003, 23.315], [1.737, 8.199, 15.536], [3.421, 1.859, 16.555], [9.63, 4.637, 13.999], [1.36, 8.366, 11.324], [0.234, 2.536, 16.783], [9.066, 3.178, 15.54], [9.848, 1.536, 18.702], [7.397, 2.356, 19.499], [5.775, 9.487, 13.593], [1.151, 5.157, 17.471], [0.281, 8.905, 13.294], [4.876, 10.215, 15.463], [6.732, 7.888, 18.758], [7.899, 5.82, 14.703], [2.561, 10.342, 15.573], [2.139, 5.898, 15.702], [7.408, 10.476, 14.82], [7.807, 4.419, 16.626], [3.441, 4.192, 14.808], [9.414, 10.466, 14.132]]}, "structure_after_r2SCAN": {"cell_angstrom": [10.5, 10.5, 29.0], "elements": "Si Si Si Si O Si O O O O O O O O Si O Si O O O O Si Si O Si O Si Si O Si O Si O O Si O O Si Si O Si O O O Si O Si O O O O O O O O Si O O O Si O O O O O O Si O O O Si O O O O Hf Hf Hf O O Hf O Hf O Hf O O Hf O O Hf Hf O O Hf Hf O O Hf Hf O O O O Hf O O Hf O Hf O O Hf O O O O O O O Hf O O O O Hf Hf O O O O O Hf Hf O O O O O O O O Hf Hf O O Ho Lu Ho O O O Ho O O O O O Lu Ho O Lu O Lu", "tags": "10110101010010101001100110010000001010010001110011011111001011010101111012222222211112211112212111111122111221212121221211121121221112221212222211111111111111111111", "positions_angstrom": [[5.314, 1.297, 10.812], [0.029, 0.477, 6.246], [2.984, 0.73, 12.53], [1.314, 1.133, 9.85], [0.359, 4.674, 5.607], [9.429, 2.595, 10.97], [9.82, 3.483, 7.629], [7.584, 9.571, 12.292], [0.684, 6.24, 7.817], [4.609, 0.927, 12.282], [0.181, 1.954, 5.595], [3.672, 9.9, 7.898], [2.999, 4.533, 10.036], [10.15, 7.222, 5.618], [4.412, 4.017, 9.498], [7.643, 7.976, 5.696], [10.323, 6.198, 9.212], [6.54, 6.491, 7.494], [8.519, 3.264, 5.326], [5.079, 0.03, 9.875], [5.414, 7.408, 13.641], [5.299, 6.483, 8.506], [2.772, 0.63, 7.297], [2.429, 1.8, 13.653], [7.984, 0.118, 11.174], [7.267, 3.893, 7.548], [9.726, 9.904, 8.767], [0.065, 8.106, 14.517], [4.418, 3.445, 7.997], [9.18, 8.419, 6.122], [9.658, 9.838, 5.447], [4.358, 3.107, 6.427], [4.987, 6.878, 5.415], [2.139, 1.494, 8.525], [2.055, 3.399, 13.766], [1.559, 10.446, 6.455], [10.392, 7.583, 10.02], [0.732, 6.16, 6.187], [6.57, 6.749, 5.906], [5.19, 7.987, 9.126], [3.713, 6.039, 6.078], [9.44, 8.628, 7.742], [3.912, 6.239, 7.682], [6.877, 1.298, 11.094], [4.196, 9.265, 9.306], [3.045, 8.923, 10.327], [8.556, 4.02, 8.503], [9.779, 0.637, 7.691], [2.81, 9.804, 13.209], [9.403, 3.634, 12.135], [2.232, 6.563, 5.685], [0.307, 2.309, 10.184], [5.442, 5.282, 9.586], [6.012, 7.278, 16.172], [8.395, 3.062, 9.802], [6.049, 6.418, 14.699], [7.074, 5.351, 5.255], [8.817, 5.601, 8.826], [0.774, 3.829, 14.677], [9.993, 3.36, 6.018], [0.504, 5.069, 10.201], [4.85, 2.766, 10.43], [3.708, 4.437, 5.73], [0.565, 10.161, 9.703], [3.584, 1.677, 6.338], [2.079, 6.47, 11.804], [7.146, 3.866, 5.924], [9.211, 1.087, 11.765], [2.276, 0.989, 11.131], [8.442, 10.064, 9.735], [1.874, 5.06, 11.076], [5.812, 2.971, 5.693], [9.068, 4.193, 17.923], [0.283, 6.874, 23.422], [7.286, 6.874, 23.415], [3.786, 0.255, 21.944], [5.535, 2.92, 23.045], [7.285, 0.257, 21.946], [5.535, 4.39, 21.652], [9.037, 6.919, 21.459], [9.034, 2.92, 23.052], [1.608, 2.927, 18.372], [7.837, 8.194, 16.789], [8.611, 6.37, 16.846], [4.9, 6.671, 18.088], [5.536, 6.918, 21.459], [9.036, 4.391, 21.661], [4.333, 3.716, 16.348], [3.35, 5.556, 17.124], [1.21, 7.281, 18.724], [6.084, 0.687, 16.208], [7.286, 5.505, 21.942], [7.281, 4.068, 23.472], [2.116, 10.167, 17.671], [0.286, 5.507, 21.948], [9.935, 6.308, 18.353], [0.059, 6.51, 14.254], [7.388, 4.98, 19.925], [1.96, 9.002, 19.331], [2.082, 4.806, 18.798], [3.583, 10.569, 19.888], [7.685, 10.221, 17.231], [2.032, 1.671, 21.462], [2.034, 9.643, 21.661], [8.823, 3.294, 19.619], [0.328, 10.13, 19.832], [9.192, 8.332, 18.334], [0.283, 0.258, 21.948], [5.537, 1.668, 21.462], [5.433, 9.59, 19.353], [2.031, 6.922, 21.464], [5.041, 0.397, 17.949], [3.785, 5.506, 21.943], [0.23, 0.838, 15.355], [3.787, 6.872, 23.418], [5.406, 5.031, 15.223], [9.034, 9.642, 21.656], [3.786, 4.065, 23.47], [5.843, 4.884, 17.838], [5.536, 9.64, 21.655], [5.711, 3.833, 19.586], [7.253, 10.36, 19.899], [3.93, 5.425, 19.723], [0.285, 1.625, 23.423], [0.241, 5.031, 19.806], [8.975, 10.306, 18.922], [2.035, 2.919, 23.048], [3.88, 8.178, 18.978], [7.284, 9.316, 23.472], [0.282, 9.317, 23.473], [1.858, 3.92, 12.267], [9.209, 8.671, 15.271], [3.059, 1.404, 18.288], [2.034, 8.17, 23.049], [3.786, 9.314, 23.472], [0.285, 4.068, 23.475], [6.027, 2.66, 16.19], [7.285, 1.625, 23.422], [4.156, 3.114, 18.472], [3.784, 1.623, 23.417], [2.035, 4.392, 21.659], [9.034, 1.671, 21.465], [5.536, 8.168, 23.045], [9.034, 8.169, 23.045], [1.462, 8.249, 15.379], [3.19, 1.91, 16.345], [9.336, 4.747, 13.826], [1.338, 8.366, 11.359], [-0.077, 2.685, 16.59], [8.776, 3.288, 15.323], [9.528, 1.673, 18.478], [7.075, 2.506, 19.275], [5.577, 9.518, 13.422], [0.796, 5.279, 17.172], [0.075, 9.03, 13.176], [4.609, 10.254, 15.262], [6.39, 8.014, 18.49], [7.568, 5.885, 14.452], [2.284, 10.414, 15.396], [1.862, 5.947, 15.424], [7.141, 10.57, 14.634], [7.471, 4.515, 16.373], [3.166, 4.182, 14.655], [9.184, 10.591, 14.008]]}, "notes_on_the_results": {"known_limit": "Where our DFT code holds a lanthanide's 4f shell in the core, it uses pslibrary's PAW files with an added f projector. That projector was set by agreement with VASP, so a repeat in VASP isn't wholly independent. "}, "run_times": ["melt and quench of 2 cells with the learned potential PET-MAD, 64 runs (164 atoms): 3,390 to 8,119 s each on 4 vCPUs (AMD EPYC).", "r²SCAN relaxation in our DFT code, 128 runs (164 atoms): 139 to 1,400 s each on 16 vCPUs (AMD EPYC, Intel Xeon).", "HSE06 single point in our DFT code, 4 runs (164 atoms): 642 to 1,086 s each on 16 vCPUs (AMD EPYC, Intel Xeon)."]}